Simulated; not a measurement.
{"material": "Pm-3m NbIr₃(111) on Pm-3m TmMg(111)", "family": "joints between two conductors", "design": {"substrate": "TmMg", "film": "NbIr3", "fit": 1}, "method": "One abrupt interface between two stoichiometric slabs in vacuum, at 0 K, with the film strained to the substrate. Indices are on the axes of each space group's standard setting. Each crystal was relaxed beforehand in r²SCAN+rVV10 in VASP. The learned potential PET-MAD ranked its faces and endings, and with D3 chose the arrangement, and but for magnetic metals and some other magnets set the film's thinning and inner displacements and each slab's far face, which DFT holds as they are. r²SCAN+rVV10 in our DFT code (PAW, 480 eV, dipole correction) relaxed up to 6 Å on each side of the interface, and the same atoms of each slab alone, for up to three pairs of endings. The values are those of the pair with the highest work of separation less the cost of its two cuts, which is the potential's less what the bare slabs gain in DFT.", "check_against_measurements": {"summary": "The works were compared with published values for 30 pairs. The 6 pairs of solid elements, whose values rest on estimated surface energies, were 0.27 J/m² off (root mean square), but the 24 of a metal on a carbide, nitride or boride, mostly measured as liquid drops and then raised by 28% (the median by which the solid metals' calculated surface energies exceed their liquids' measured surface tensions), were 1.3 J/m² too high on average, and their differences hardly beat predicting none (1.15 against 1.26 J/m²). The work functions of 41 faces, nearly all of elements, were 0.31 eV off, and 0.11 eV too low on average. Works between other compounds, and the distance, are unchecked. About a fifth of the library was added after this comparison: most of its magnets, ordered alloys and semimetals, every crystal of over 24 atoms, and those with Pr, Nd or a noble gas.", "properties": {"work of separation": {"bar": "missed, with an error in a change of 1.18 J/m², against a bar of 0.45 and 1.44 for predicting no change", "least_change_taken_as_resolved": "1.45 J/m²"}, "contact potential": {"bar": "missed, with an error in a change of 0.41 eV, against a bar of 0.30 and 0.82 for predicting no change", "least_change_taken_as_resolved": "0.45 eV"}}}, "known_limit": "Where our DFT code holds a lanthanide's 4f shell in the core, it uses pslibrary's PAW files with an added f projector. That projector was set by agreement with VASP, so a repeat in VASP isn't wholly independent.", "warnings": ["The 4f electrons of Tm are held in the core, as for a trivalent atom, by pslibrary's PAW files with an added f projector that was set by agreement with VASP.", "Nothing tests how far the two crystals would react in time, or whether this interface could be grown. Other faces, endings or oxygen contents can give very different values."], "substrate": {"formula": "TmMg", "space_group": "Pm-3m", "lattice_lengths_A": [3.736, 3.736, 3.736], "face": "(111)", "cells_in_the_ending": 1, "outer_planes_before_relaxing": "Tm, Mg at 1.1 Å, Tm at 2.2 Å", "on_the_relaxed_bare_face": "each element's outermost atom lies at a depth of 0.0 Å for Tm and 1.0 Å for Mg", "bare_work_function_eV": 2.89}, "film": {"formula": "NbIr3", "space_group": "Pm-3m", "lattice_lengths_A": [3.888, 3.888, 3.888], "face": "(111)", "cells_in_the_ending": 1, "outer_planes_before_relaxing": "NbIr₃, NbIr₃ at 2.2 Å", "on_the_relaxed_bare_face": "each element's outermost atom lies at a depth of 0.0 Å for Ir and 0.0 Å for Nb", "note": "The lattice lengths are the unstrained crystal's, and the bare levels the strained film's.", "bare_work_function_eV": 5.46}, "fit": "1 cell of NbIr₃(111) on 1 of TmMg(111), with [1-10] along [10-1], in 24.2 Å² and 36 atoms; the film is strained by −3.9% and −3.9% in the plane and +1.7% along its normal", "values": {"work_of_separation_J_per_m2": 3.93, "shortest_distance_across_A": 2.72, "contact_potential_eV": 2.56}, "standard_errors": {"work_of_separation_J_per_m2": 0.02, "contact_potential_eV": 0.34, "shortest_distance_across_A": 0.04}, "definitions": {"work_of_separation_J_per_m2": "The energy to part the interface into two relaxed slabs, with the film still strained.", "shortest_distance_across_A": "The shortest distance between an atom of the substrate and one of the film.", "contact_potential_eV": "The film's work function less the substrate's, on the bare faces that join.", "standard_errors": "Rough allowances for tied endings, a field in a slab, charge in r²SCAN's bands or a semimetal's gap on the k-mesh. They aren't statistical, and leave out the method's own error."}, "search": ["the learned potential PET-MAD, with D3's dispersion, relaxed 32 placings of 2 pairs of endings, and has a work of separation of 3.84 J/m² for this one", "TmMg ends, before relaxing and in one cell of its face, in Tm, Mg at 1.1 Å, Tm at 2.2 Å", "NbIr₃ ends, before relaxing and in one cell of its face, in NbIr₃, NbIr₃ at 2.2 Å", "the potential has no spin, and was given Y in place of Tm"], "other_endings": ["in the same DFT with TmMg ending in Mg, Tm at 1.1 Å, Mg at 2.2 Å, which ranks 0.04 J/m² behind: contact potential +1.88 eV and work of separation 3.90 J/m², with a bare work function of 3.58 eV for TmMg and Ir–Mg nearest across (its joined cell's furthest atom, of Tm, moved 0.56 Å)", "another pair of endings ties with the first, in this ranking or in the potential's alone, so its values could have come first"], "bonding": "shortest distance across 2.72 Å (Ir–Tm, the film's atom first); contacts within 1.17 times their covalent radii and 0.7 Å of both atoms' shortest: Ir–Tm 12.4 per nm² at 2.72 Å, Ir–Mg 12.4 per nm² at 2.79 Å, Nb–Tm 4.1 per nm² at 3.66 Å", "structure": {"cell_A": [[5.284, 0.0, 0.0], [-2.642, 4.576, 0.0], [0.0, 0.0, 38.4]], "symbols": "Mg Tm Mg Tm Mg Tm Mg Tm Mg Tm Mg Tm Nb Ir Ir Ir Nb Ir Ir Ir Nb Ir Ir Ir Nb Ir Ir Ir Nb Ir Ir Ir Nb Ir Ir Ir", "substrate_atoms": 12, "positions_from_the_learned_potential_A": [[-0.0, 3.04, 6.67], [2.64, 1.52, 7.71], [2.64, 4.57, 8.52], [-0.0, 3.05, 9.74], [2.64, 1.52, 10.91], [0.0, 0.0, 11.96], [0.0, 3.05, 13.04], [2.64, 1.53, 14.35], [-0.0, 0.01, 15.03], [-0.0, 3.06, 16.34], [2.64, 1.53, 18.03], [-0.0, 0.01, 18.13], [5.27, 0.01, 31.73], [3.93, 2.28, 31.68], [1.32, 2.28, 31.69], [2.63, 0.03, 31.69], [2.63, 1.53, 29.51], [1.31, 3.82, 29.46], [-1.34, 3.82, 29.46], [-0.01, 1.53, 29.46], [-0.01, 3.06, 27.19], [1.31, 0.77, 27.19], [3.95, 0.77, 27.19], [2.63, 3.06, 27.19], [5.27, 0.01, 24.86], [3.95, 2.3, 24.92], [1.3, 2.3, 24.92], [2.63, 0.01, 24.93], [2.63, 1.53, 22.68], [1.3, 3.81, 22.62], [-1.32, 3.81, 22.63], [-0.01, 1.55, 22.63], [-0.01, 3.06, 19.97], [1.33, 0.78, 20.42], [3.94, 0.78, 20.41], [2.63, 3.03, 20.42]], "relaxed_positions_A": [[-0.0, 3.04, 6.67], [2.64, 1.52, 7.71], [2.64, 4.57, 8.52], [-0.0, 3.05, 9.74], [2.64, 1.52, 10.91], [0.0, 0.0, 11.96], [0.0, 3.05, 13.04], [2.65, 1.52, 14.33], [0.01, -0.0, 14.99], [0.01, 3.04, 16.29], [2.65, 1.52, 17.93], [0.01, -0.01, 18.03], [5.29, -0.0, 31.63], [3.95, 2.27, 31.59], [1.34, 2.28, 31.59], [2.65, 0.02, 31.59], [2.64, 1.53, 29.41], [1.32, 3.81, 29.36], [-1.32, 3.81, 29.36], [0.0, 1.52, 29.36], [0.0, 3.05, 27.09], [1.32, 0.76, 27.09], [3.97, 0.76, 27.09], [2.65, 3.05, 27.09], [5.29, -0.0, 24.77], [3.97, 2.29, 24.81], [1.33, 2.29, 24.81], [2.65, -0.0, 24.81], [2.65, 1.52, 22.52], [1.32, 3.81, 22.53], [-1.31, 3.81, 22.52], [0.0, 1.54, 22.53], [0.01, 3.05, 19.95], [1.34, 0.77, 20.28], [3.96, 0.77, 20.28], [2.65, 3.03, 20.28]], "largest_force_eV_per_A": 0.023}, "run_times": ["structure search with the learned potential PET-MAD and D3 (36 atoms): 114 s on 16 vCPUs (AMD EPYC).", "r²SCAN+rVV10 relaxation of a slab in our DFT code, 5 runs (12 to 36 atoms): 31 to 177 s each on 16 vCPUs (AMD EPYC, Intel Xeon).", "r²SCAN+rVV10 single point of a slab in our DFT code, 5 runs (12 to 36 atoms): 12 to 109 s each on 16 vCPUs (AMD EPYC)."]}